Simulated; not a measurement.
{"formula": "CrN2", "space_group": "P-6m2", "property": "Seebeck coefficient against doping and temperature", "of": {"carriers": "holes"}, "method": {"name": "Boltzmann equation at a constant relaxation time, on r²SCAN's bands with spin–orbit coupling", "program": "The DFT code and BoltzTraP2 26.3.1", "known_error": "In our tests on 18 doped crystals with gaps under 1 eV in r²SCAN, it missed 76 measured coefficients by 24 μV/K in the median, and nine in ten by under 100."}, "notes": ["BoltzTraP2 interpolated the bands from 210 k-points that symmetry leaves distinct, and misses further points near the edges by about 1 meV.", "The undoped values hang on the gap, and the coefficient above all on the assumption that electrons and holes have the same relaxation time. At 300 K they hold only for a perfect crystal, since a real one's defects can outnumber so few carriers. At 300 K the coefficient can be tens of μV/K off, since the sums count no state over 18 kT from the Fermi level.", "Each mass is that of one parabolic band with as many holes and the same conductivity or Seebeck coefficient. Those are of the holes alone, and count the undoped crystal's own among them.", "The values without an axis are for grains of all orientations side by side.", "While one sign of carrier conducts, the coefficient depends on how the relaxation time changes with energy, and not on its length. The second set of values has scattering in proportion to the density of states, which in doped crystals missed measurements by more, nearly always falling short, and sometimes had the wrong sign.", "Doping only moves the Fermi level in the static crystal's bands, which is crude at 10²¹ per cm³. Phonon drag and polarons are left out, and whether the crystal can be so doped or so heated isn't calculated."], "caution": "Some of these results are doubtful; see the notes after them.", "values": {"net_doping_per_cm3": [1e+18, 1e+19, 1e+20, 1e+21], "seebeck_coefficient_microvolt_per_K": {"300 K": [463, 273, 122, 37], "600 K": [446, 382, 202, 78], "900 K": [164, 307, 260, 119]}, "seebeck_coefficient_with_scattering_by_density_of_states_microvolt_per_K": {"300 K": [380, 192, 66, 11], "600 K": [445, 298, 130, 24], "900 K": [297, 308, 179, 44]}, "seebeck_coefficient_by_axis_microvolt_per_K": {"a": {"300 K": [463, 273, 121, 37], "600 K": [404, 381, 202, 77], "900 K": [94, 272, 258, 118]}, "c": {"300 K": [464, 274, 122, 37], "600 K": [502, 383, 202, 79], "900 K": [276, 357, 261, 120]}}, "conductivity_over_relaxation_time_1e18_per_ohm_m_s": {"300 K": [0.044, 0.44, 4.1, 33], "600 K": [0.054, 0.4, 3.9, 32], "900 K": [0.39, 0.56, 3.6, 31]}, "conductivity_over_relaxation_time_by_axis_1e18_per_ohm_m_s": {"a": {"300 K": [0.037, 0.37, 3.5, 27], "600 K": [0.047, 0.34, 3.3, 27], "900 K": [0.36, 0.49, 3.1, 26]}, "c": {"300 K": [0.058, 0.57, 5.4, 43], "600 K": [0.068, 0.53, 5.1, 42], "900 K": [0.44, 0.7, 4.8, 41]}}, "undoped_seebeck_coefficient_microvolt_per_K": {"300 K": 283, "600 K": 170, "900 K": 137}, "undoped_seebeck_coefficient_with_scattering_by_density_of_states_microvolt_per_K": {"300 K": 747, "600 K": 395, "900 K": 291}, "undoped_seebeck_coefficient_by_axis_microvolt_per_K": {"a": {"300 K": 112, "600 K": 63, "900 K": 64}, "c": {"300 K": 581, "600 K": 358, "900 K": 258}}, "undoped_conductivity_over_relaxation_time_1e18_per_ohm_m_s": {"300 K": 5.1e-05, "600 K": 0.032, "900 K": 0.38}, "undoped_conductivity_over_relaxation_time_by_axis_1e18_per_ohm_m_s": {"a": {"300 K": 4.8e-05, "600 K": 0.03, "900 K": 0.35}, "c": {"300 K": 5.5e-05, "600 K": 0.035, "900 K": 0.43}}, "undoped_carriers_of_each_sign_per_cm3": {"300 K": 740000000000000.0, "600 K": 5.2e+17, "900 K": 7e+18}, "fermi_level_below_the_valence_band_top_eV": {"300 K": [-0.07, 0.0, 0.09, 0.32], "600 K": [-0.19, -0.08, 0.06, 0.31], "900 K": [-0.21, -0.16, 0.0, 0.29]}, "conductivity_mass_in_electron_masses": {"300 K": [0.64, 0.65, 0.68, 0.86], "600 K": [0.7, 0.7, 0.73, 0.88], "900 K": [0.76, 0.76, 0.78, 0.91]}, "seebeck_mass_in_electron_masses": {"300 K": [0.79, 0.82, 0.99, 1.2], "600 K": [0.98, 0.99, 1.1, 1.4], "900 K": [1.1, 1.1, 1.2, 1.5]}, "highest_power_factor_over_relaxation_time_1e10_W_per_m_K2_s": {"300 K": 6.2, "600 K": 19, "900 K": 44}, "doping_at_that_power_factor_per_cm3": {"300 K": 1e+20, "600 K": 1e+21, "900 K": 1e+21}, "seebeck_coefficient_at_that_power_factor_microvolt_per_K": {"300 K": 108, "600 K": 78, "900 K": 119}, "with_a_coefficient_of_at_least_100_microvolt_per_K": {"highest_power_factor_over_relaxation_time_1e10_W_per_m_K2_s": {"600 K": 19}, "doping_at_that_power_factor_per_cm3": {"600 K": 4e+20}, "seebeck_coefficient_at_that_power_factor_microvolt_per_K": {"600 K": 109}}, "gap_of_these_bands_eV": 0.55}, "structure": {"cell": {"a": 2.707, "c": 3.678}, "sites": [["Cr", "1a", 0, 0, 0], ["N", "2h", "1/3", "2/3", 0.3169]], "relaxed_in": "r²SCAN", "starting_structure": "a calculated one from the Alexandria database"}, "ground_state": {"method": "r²SCAN", "program": "dft", "energy_above_hull_meV_per_atom": 254, "magnetic_order": "none"}, "notes_on_the_results": {"notes": ["The undoped crystal's own electrons and holes change the coefficient by 10 μV/K or more up to 10¹⁸ per cm³ at 600 K and up to 10¹⁹ at 900 K, and the second set's often at heavier doping and lower temperature too. Those values hang on the gap, and on giving electrons and holes the same relaxation time. r²SCAN usually makes a gap too narrow. HSE06 gives these bands a gap of 0.47 eV.", "The bands have a gap of 0.55 eV, against a gap of 0.58 eV without spin–orbit coupling.", "Within 0.3 eV of their top, the valence bands have maxima at H (2 valleys, in one spin–orbit branch) and at H (2 valleys, in one spin–orbit branch, 0.06 eV lower). Valleys with a barrier of under 15 meV between them count as one. Where the coupling parts the spins, a valley that is named for a point may lie beside it.", "The highest power factor is sought among the dopings of 10¹⁷ to 10²¹ per cm³ that give the coefficient the carriers' own sign, and leave the Fermi level within 0.5 eV of the gap. At 600 and 900 K it is still rising at one of those limits. At 600 K its coefficient is under 100 μV/K in size, so the carriers' own conduction of heat would leave a poor thermoelectric.", "The remaining notes are on the crystal's structure and ground state.", "Another structure of this formula, one built by analogy in space group P6_3/mmc, lies 18 meV per atom below the crystal.", "At its size, the gap in r²SCAN is typically 20 to 40% too narrow, by our tests, and can be under half the real one."]}, "run_times": {"this_property": ["r²SCAN+SOC single point with band energies, 3 runs (3 atoms, 968 k-points): from 6 s (bands at 12 k-points) to 8 s (bands at 144 k-points) on 4 vCPUs (AMD EPYC), summing to 21 s.", "BoltzTraP2, band interpolation and Boltzmann transport (3 atoms, 8 bands, 210 irreducible k-points): 15 s on 4 vCPUs (AMD EPYC).", "BoltzTraP2, band interpolation and search for valleys (3 atoms, 8 bands, 210 irreducible k-points): 10 s on 4 vCPUs (AMD EPYC).", "Together these used 3.1 vCPU-minutes."]}}